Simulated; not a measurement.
{"formula": "CsTlBeBr4", "space_group": "P2_1/m", "property": "effective masses", "method": {"name": "r²SCAN+rVV10 without spin–orbit coupling or phonons, as the bare bands' conductivity masses, averaged over each edge's carriers at 300 K", "program": "The DFT code and BoltzTraP2 26.3.1", "known_error": "Without spin–orbit coupling, masses in compounds of Tl, Pb, Bi, Po or At can be far off, and in our tests on two lead chalcogenides were about four times the measured ones or more."}, "notes": ["A carrier's mass is the harmonic mean over directions.", "The distance to the next band is the least at one k-point, among the states within 0.1 eV of the edge.", "Spin–orbit coupling on its heavy atoms can change the masses markedly.", "Coordinates of k are in the reciprocal axes of the conventional cell.", "The remaining notes are on the crystal's structure and ground state.", "Without spin–orbit coupling, the gap in r²SCAN+rVV10 of a halide of Tl or Pb is typically about 10% too narrow.", "With spin–orbit coupling a gap in r²SCAN+rVV10 is usually too narrow, so it needn't be nearer the real one than the gap without."], "structure": {"cell": {"a": 6.611, "b": 7.237, "c": 9.776, "beta": 107.06}, "sites": [["Cs", "2e", 0.2505, 0.25, 0.3932], ["Tl", "2e", 0.6704, 0.25, 0.9728], ["Be", "2e", 0.1241, 0.25, 0.7803], ["Br", "2e", 0.1802, 0.25, 0.0159], ["Br", "2e", 0.7864, 0.25, 0.6674], ["Br", "4f", 0.2726, 0.0028, 0.7249]], "relaxed_in": "r²SCAN+rVV10", "starting_structure": "a calculated one from the Alexandria database"}, "values": {"electron_mass_mₑ": 0.61, "electron_masses_by_direction_mₑ": {"at 3° from a": 0.44, "along b": 0.46, "at 3° from the normal to the ab plane": 2.1}, "electron_density_of_states_mass_mₑ": 1.1, "effective_density_of_conduction_states_at_300_K_per_cm3": 3e+19, "conduction_bottom_at": "near k = (0.5, 0.36, −0.49)", "distance_to_the_next_conduction_band_eV": 0.08, "hole_mass_mₑ": 1.4, "hole_masses_by_direction_mₑ": {"at 4° from a": 0.55, "at 4° from the normal to the ab plane": 4.5, "along b": 6.1}, "hole_density_of_states_mass_mₑ": 2.8, "effective_density_of_valence_states_at_300_K_per_cm3": 1.2e+20, "valence_top_at": "zone-boundary point k = (0.5, 0, −0.5)", "distance_to_the_next_valence_band_eV": 0.07}, "ground_state": {"method": "r²SCAN+rVV10", "program": "dft", "energy_above_hull_meV_per_atom": 0, "magnetic_order": "none"}, "run_times": {"this_property": ["r²SCAN+rVV10 single point with band energies, 6 runs (14 atoms, 24 k-points): from 10 s (bands at 45 k-points) to 57 s (bands at 320 k-points) on 16 vCPUs, summing to 2.0 min.", "r²SCAN+rVV10 single point with band energies (14 atoms, 24 k-points, bands at 2 k-points): 12 s on 4 vCPUs (Intel Xeon).", "BoltzTraP2, band interpolation and Boltzmann transport (14 atoms, 6 bands, 577 irreducible k-points): 23 s on 4 vCPUs (AMD EPYC).", "Together these used 35 vCPU-minutes."]}}